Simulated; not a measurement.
{"formula": "CaSc2Cu3", "space_group": "P4/mmm", "property": "orbital make-up of the electronic states", "method": {"name": "r²SCAN, with Löwdin's projections of the states", "program": "our DFT code", "known_error": "In our tests on 61 crystals, our DFT code and VASP agreed within 0.05 eV on a centre and 1 point on a share nine times in ten, but another choice of orbitals often changes a share by 10 to 60% of itself, and typically moves a centre by 0.1 eV, or by 0.3 for an early metal's d and 0.7 for a metal's p."}, "notes": ["Our DFT code projects the states on free atoms' orbitals, made orthogonal by Löwdin's method, and our own script averages over energy, so counts and shares are approximate.", "A shell's centre is the mean energy of the middle 80% of its filled states, over all its element's atoms, and its marks are the means around their 10% and 90% points. Its count includes its share of the bonds, so a formally empty shell has one too.", "Energies are from the Fermi level, and states are counted down to −12 eV, or −17 for Sc 3d. A shell may have gaps between its marks, so its centre is a mean and needn't be a level. Weight in a distant band can pull a mark far out, and the centre too.", "Densities of states are of both spins, and are converged to about 5%, except beside narrow peaks and in dips. Those at the Fermi level are averaged over about 0.1 eV, so beside a steep edge they take in its tail.", "The rest of the states lies in shells that aren't named, such as most elements' outer s, or in no orbital, as between the atoms. Most metals' empty p shells aren't projected on, so their neighbours' counts and shares take in part of that weight.", "The empty d shell of Ca is projected on for the shares, and not for the counts.", "The d shells of Ca and Sc are wide enough to take in part of the neighbours' states, so their weight in the filled states and at the Fermi level can be too high."], "values": {"filled_shells": {"Sc 3d": {"electrons_per_atom": 2.0, "centre_eV": -1.86, "lower_mark_eV": -4.0, "upper_mark_eV": -0.2}, "Cu 3d": {"electrons_per_atom": 9.7, "centre_eV": -3.24, "lower_mark_eV": -3.7, "upper_mark_eV": -2.7}}, "states_at_the_fermi_level_per_eV_per_atom": 0.67, "mean_states_per_eV_per_atom_in_ranges_from_the_fermi_level": {"−1.5 to 0 eV": 0.51, "−0.3 to 0 eV": 0.7, "0 to 0.3 eV": 0.67, "0 to 1.5 eV": 0.73}, "shares_at_the_fermi_level_percent": {"Sc 3d": 43, "Ca 3d": 14, "Cu 3d": 7, "the rest": 36}, "states_at_the_fermi_level_per_eV_per_atom_of_its_element": {"Ca 3d": 0.56, "Sc 3d": 0.88, "Cu 3d": 0.094}}, "structure": {"cell": {"a": 3.333, "c": 9.972}, "sites": [["Ca", "1a", 0, 0, 0], ["Sc", "2g", 0, 0, 0.3415], ["Cu", "1d", 0.5, 0.5, 0.5], ["Cu", "2h", 0.5, 0.5, 0.2058]], "relaxed_in": "r²SCAN", "starting_structure": "a calculated one from the Alexandria database"}, "ground_state": {"method": "r²SCAN", "program": "our DFT code", "energy_above_hull_meV_per_atom": 37, "magnetic_order": "none"}, "notes_on_the_results": {"notes": ["Within 1.5 eV of the Fermi level the density of states, per eV and atom and averaged over about 0.1 eV, is highest (1.00) at +0.85 eV. It stays above half of that from −0.83 to +1.08 eV. Within 1.5 eV of the Fermi level it is lowest (0.26) at −1.40 eV."]}, "run_times": {"this_property": ["Our DFT code, r²SCAN single point with density of states, 2 runs (6 atoms, 484 k-points, 2,800-point k-mesh for the density of states): 30 s each on 4 vCPUs (AMD EPYC).", "Of these, the runs added for the analysis of the shells (methods run: r²SCAN) used 2.0 vCPU-minutes.", "Of these, the runs added for the analysis of the Fermi level (methods run: r²SCAN) used 2.0 vCPU-minutes.", "A calculation may also rest on runs that weren't added for it."]}}